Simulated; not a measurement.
{"formula": "AgTe5", "space_group": "Cm", "property": "electric field gradients and quadrupole couplings", "method": {"name": "r²SCAN+rVV10", "program": "dft", "known_error": "In our tests on 74 crystals, 83 quadrupole couplings of various elements lay typically 10% from the measured ones, and within 25% four times in five, though small ones can be far off."}, "notes": ["The gradients are for atoms at rest. Vzz is the tensor's principal value of largest size. A site's number counts its element's sites in the structure's order.", "Spin–orbit coupling is left out, which can move the gradients at and beside Te. In our tests it moved some heavy elements' by next to nothing, and Bi's in Bi₂Se₃ by over half."], "values": {"sites": {"Ag": {"Vzz_1e21_V_per_m2": 13.9, "asymmetry": 0.79, "Vzz_axis": "at 86° to its shortest bond (to Te)"}, "Te1": {"Vzz_1e21_V_per_m2": -33.2, "asymmetry": 0.4}, "Te2": {"Vzz_1e21_V_per_m2": 56.9, "asymmetry": 0.62}, "Te3": {"Vzz_1e21_V_per_m2": -73.9, "asymmetry": 0.18}, "Te4": {"Vzz_1e21_V_per_m2": -55.1, "asymmetry": 0.47}, "Te5": {"Vzz_1e21_V_per_m2": 27.5, "asymmetry": 0.25}}}, "structure": {"cell": {"a": 13.223, "b": 3.986, "c": 9.232, "beta": 122.49}, "sites": [["Ag", "2a", 0, 0, 0], ["Te", "2a", 0.1082, 0, 0.823], ["Te", "2a", 0.4109, 0, 0.111], ["Te", "2a", 0.435, 0, 0.5789], ["Te", "2a", 0.6157, 0, 0.4329], ["Te", "2a", 0.7676, 0, 0.3054]], "relaxed_in": "r²SCAN+rVV10", "starting_structure": "a calculated one from the Alexandria database"}, "ground_state": {"method": "r²SCAN+rVV10", "program": "dft", "energy_above_hull_meV_per_atom": 114, "magnetic_order": "none"}, "notes_on_the_results": {"notes": ["By Löwdin's projections, Ag's d orbitals hold 9.87 electrons, and dxy + dx²−y² − (dxz + dyz)/2 − dz² is −0.04, with z along the axis of Vzz. These counts move charge from anions to cations, so they compare only between sites with like neighbours, and to about 0.03 electron. A positive imbalance makes Vzz more positive, but uneven p orbitals, which aren't counted, often outweigh it.", "At Te1, Te2, Te3, Te4 and Te5, a coarser mesh of k-points may change the gradient by up to a quarter, or by 0.04 × 10²¹ V/m² where it is small.", "The remaining notes are on the crystal's structure and ground state.", "Another structure of this formula, one from Alexandria in space group Cmcm, lies 90 meV per atom below the crystal."]}, "run_times": {"this_property": ["r²SCAN+rVV10 single point with electric field gradients, 2 runs (6 atoms): 29 s (882 k-points) and 61 s (1,944 k-points) on 16 vCPUs (Intel Xeon).", "r²SCAN+rVV10 single point (6 atoms, 450 k-points): 34 s on 16 vCPUs (Intel Xeon).", "Together these used 33 vCPU-minutes."]}}